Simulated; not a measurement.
{"formula": "PbF2", "space_group": "Fm-3m", "property": "relaxed structure and ground state", "method": {"name": "B3LYP", "program": "dft", "in_general": "The crystal is relaxed with density functional theory in a plane-wave PAW code, using B3LYP, a hybrid functional that was fitted to molecules, with a fifth of exact exchange, with spin. DFT starts from a learned potential's guess (PET-MAD or PET-OMat) where that lies near the starting structure, and from the starting structure too where the guess goes far. A few collinear magnetic orders are tried wherever a moment survives, and the relaxation keeps the starting symmetry unless such an order lowers it. All this is at 0 K, for perfectly ordered crystals, without zero-point energy, spin–orbit coupling, a Hubbard U or long-range dispersion forces. Here r²SCAN relaxes each crystal first and searches its magnetic orders. B3LYP then relaxes it again on a coarser k-mesh, and its energy is corrected to the usual mesh by the change that r²SCAN shows between the two. In HSE06, where we tested it, that leaves an error of about 2 meV per atom in an insulator, and up to 20 in a metal. Where both functionals give a crystal no moments and a gap of over 0.15 eV, and r²SCAN shows that the coarser mesh displaces its structure, that is corrected in the same way.", "caveats": ["Spin–orbit coupling, which is left out, may narrow this gap. In our tests on 186 insulators with lead, pooled over methods from PBE and r²SCAN to hybrids and G₀W₀, it took 0.3 eV off the gap in the median, and up to 1.4."]}, "structure": {"cell": {"a": 6.003}, "sites": [["Pb", "4a", 0, 0, 0], ["F", "8c", 0.25, 0.25, 0.25]], "relaxed_in": "B3LYP", "starting_structure": "a measured one from the Crystallography Open Database", "before_relaxation": {"space_group": "Fm-3m", "cell": {"a": 5.94}, "sites": [["Pb", "4a", 0, 0, 0], ["F", "8c", 0.25, 0.25, 0.25]]}}, "values": {"volume_Å3_per_atom": 18.03, "density_g_per_cm3": 7.53, "formation_energy_eV_per_atom": -2.565, "band_gap_eV": 6.15, "least_direct_gap_eV": 6.28, "magnetic_order": "none"}, "measured": ["Measured at an unlisted temperature: a = 5.940 Å (Achary and Tyagi, Powder Diffraction, 2005; COD 9014557). The relaxed volume is 3.2% larger."], "notes_on_the_results": {"notes": ["Relaxed PbF₂: space group Fm-3m, 3 atoms in the primitive cell, 18.03 Å³ per atom, 7.53 g/cm³", "Neighbours: Pb has 8 F at 2.60 Å [PbF₈ cube]. F has 4 Pb at 2.60 Å.", "Formation energy: −2.565 eV per atom, from fcc Pb (space group Fm-3m) and F₂ molecules.", "Magnetism: no moments.", "r²SCAN had relaxed the crystal to 17.30 Å³ per atom.", "Band gap (B3LYP): 6.15 eV, indirect, from W to X. The least direct gap is 6.28 eV, at X. Spin–orbit coupling, which is left out, may narrow this gap. In our tests on 186 insulators with lead, pooled over methods from PBE and r²SCAN to hybrids and G₀W₀, it took 0.3 eV off the gap in the median, and up to 1.4. On this structure r²SCAN's gap is 4.94 eV, and its least direct gap is 5.08 eV."]}, "run_times": {"this_calculation": ["r²SCAN single point, 3 runs (3 atoms): from 1 s (4×4×4 k-mesh) to 3 s (6×6×6 k-mesh, spin-polarised) on 4 vCPUs (Intel Xeon), summing to 6 s.", "r²SCAN relaxation, 2 runs (3 atoms): 3 s (6×6×6 k-mesh, 4 steps) and 3 s (9×9×9 k-mesh, 2 steps) on 4 vCPUs (Intel Xeon).", "B3LYP relaxation (3 atoms, 4×4×4 k-mesh, 5 steps): 41 s on 16 vCPUs (Intel Xeon).", "r²SCAN single point with band energies, 2 runs (3 atoms, 6×6×6 k-mesh): 2 s (bands at 47 k-points) and 2 s (bands at 9 k-points) on 4 vCPUs (Intel Xeon).", "B3LYP single point with band energies, 2 runs (3 atoms, 5×5×5 k-mesh): 4 s (bands at 3 k-points) and 4 s (bands at 1 k-point) on 16 vCPUs (Intel Xeon).", "Together these used 14 vCPU-minutes."]}}